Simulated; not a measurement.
{"formula": "Al2AsP", "space_group": "P-4m2", "property": "effective masses", "method": {"name": "r²SCAN without spin–orbit coupling or phonons, as the bare bands' conductivity masses, averaged over each edge's carriers at 300 K", "program": "The DFT code and BoltzTraP2 26.3.1", "known_error": "In our tests against HSE06 with spin–orbit coupling, r²SCAN's mean masses were 8% off for the electrons of 12 semiconductors and 13% off for the holes of nine, which were mostly too light."}, "notes": ["A carrier's mass is the harmonic mean over directions.", "The distance to the next band is the least at one k-point, among the states within 0.1 eV of the edge.", "Spin–orbit coupling splits a degenerate valence top, and can make the holes' density-of-states mass lighter.", "The remaining notes are on the crystal's structure and ground state.", "The gap in r²SCAN is typically 20 to 30% too narrow, by our tests."], "structure": {"cell": {"a": 3.943, "c": 5.578}, "sites": [["Al", "2g", 0, 0.5, 0.2581], ["As", "1a", 0, 0, 0], ["P", "1c", 0.5, 0.5, 0.5]], "relaxed_in": "r²SCAN", "starting_structure": "a calculated one, made by putting other elements into a structure from the Materials Project or the Crystallography Open Database and relaxing it with the learned potential PET-OMat"}, "values": {"electron_mass_mₑ": 0.32, "electron_masses_by_direction_mₑ": {"in the ab plane": 0.38, "along c": 0.24}, "electron_density_of_states_mass_mₑ": 0.32, "effective_density_of_conduction_states_at_300_K_per_cm3": 4.4e+18, "conduction_bottom_at": "M", "distance_to_the_next_conduction_band_eV": 0.46, "hole_mass_mₑ": 0.54, "hole_masses_by_direction_mₑ": {"in the ab plane": 0.53, "along c": 0.59}, "hole_density_of_states_mass_mₑ": 1.7, "effective_density_of_valence_states_at_300_K_per_cm3": 5.4e+19, "valence_top_at": "Γ", "distance_to_the_next_valence_band_eV": 0.0}, "ground_state": {"method": "r²SCAN", "program": "dft", "energy_above_hull_meV_per_atom": 7, "magnetic_order": "none"}, "notes_on_the_results": {"notes": ["Two bands meet at the valence top."]}, "run_times": {"this_property": ["r²SCAN single point with band energies, 6 runs (4 atoms, 96 k-points): from 6 s (bands at 253 k-points) to 10 s (bands at 255 k-points) on 4 vCPUs, summing to 46 s.", "BoltzTraP2, band interpolation and Boltzmann transport (4 atoms, 5 bands, 750 irreducible k-points): 39 s on 4 vCPUs (Intel Xeon).", "Together these used 5.7 vCPU-minutes."]}}